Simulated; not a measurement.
{"material": "Au₃In on SiGe(110)", "family": "metallic compounds on silicon and germanium", "design": {"semiconductor": "SiGe", "face": "(110)", "contact": "Au3In"}, "name": "Au₃In on SiGe(110)", "semiconductor": "SiGe", "semiconductor_face": "(110)", "contact": "Au3In", "contact_structure": "relaxed from COD 1510500", "contact_space_group": "Pmmn", "spin": "none, so any magnetic order is left out", "terminating_element": null, "segregated_element": null, "method": "Periodic cells of alternating semiconductor and contact, each with two interfaces and its own orientation of the contact, which takes the strain. The learned potential PET-MAD chose each cell's endings and arrangement. Our DFT code then relaxed all but the semiconductor's middle in r²SCAN (PAW, 480 eV). A barrier joins r²SCAN's Fermi level to the bulk's HSE06 band edges through the electrostatic potential in that middle, with spin–orbit coupling in the valence edge. It and the interface energy are means of the cell's two interfaces. The interface energy is against the bulk semiconductor and the strained contact, whose strain energy is the learned potential's, at the chemical potentials given, which are in the middle of any range that is left free, and against the pure element for any added atoms. That with no reservoir has each cell at the potentials that favour it least, of those that the two crystals allow. A relaxation has settled once its forces are under 0.12 eV/Å and the next step promises under 0.03 eV, or once they are under 0.35 eV/Å and two steps have gained under 0.03 eV.", "check_against_measurements": {"summary": "This method failed its comparison with measurements on such contacts. Against published barriers of 12 compound contacts on Si and Ge, half of them sputtered nitrides and most with one reading, it was 0.30 eV off (root mean square). The difference between two contacts was 0.36 eV off, which is worse than the 0.26 eV of predicting none, and had the right sign in only 7 of 18 pairs that differ by 0.2 eV or more. Three of the nitrides, including the worst miss, had an amorphous layer at the interface, which the calculation lacks, but it fails without them too. SiGe and interface energies are unchecked. So these values are this method's, and aren't known to be a real contact's.", "properties": {}}, "notes": ["with one cell, the barrier is that of the arrangement found, and another search could give a different one", "every interface is clean and at 0 K; the search lets the outer 3 to 4 Å of each crystal mix, which for a reactive metal can take up most or all of the contact, as that may be only 11 Å thick", "the search is short and can miss the lowest arrangement, and the barriers have no image lowering or band bending", "the k-mesh is shifted to leave out the zone's centre, so states at a band's very edge aren't sampled; a negative barrier means that the Fermi level lies in the band, and its size is rough", "VASP supplied the band edges' small steps from the k-mesh to the true extrema, and the spin–orbit shift", "SiGe is an ordered crystal, which stands for the alloy with equal parts"], "electron_barrier_eV": 0.85, "hole_barrier_eV": 0.19, "hse06_band_gap_eV": 1.03, "interface_energy_J_per_m2": 0.39, "interface_energy_with_no_reservoir_J_per_m2": 0.54, "values_are": "means over the cells", "cells_without_a_result": 0, "barrier_standard_error_eV": 0.14, "barrier_standard_error_is": "from the 0.14 eV by which such a contact's cells usually scatter", "chemical_potentials_against_the_elements_eV": {"Si": 0.01, "Ge": 0.01, "Au": -0.09, "In": -0.3}, "cells": [{"contact_face": "(001)", "contact_strains_percent": [6.2, -4.3], "area_angstrom2": 87.0, "formula": "Au42Ge52In19Si52", "electron_barrier_eV": 0.85, "hole_barrier_eV": 0.19, "interface_energy_J_per_m2": 0.39, "k_mesh": [4, 2, 1], "largest_force_eV_per_angstrom": 0.04, "relaxation_settled": true, "thickest_mixed_layer_angstrom": 0.0, "contact_atoms": 61, "contact_atoms_over_3.6_angstrom_from_the_semiconductors": 45, "structure_from_the_learned_potential": {"lattice_angstrom": [[7.841, 0.0, 0.0], [0.0, 11.089, 0.0], [3.85, 3.359, 39.905]], "species": ["Au", "Au", "Au", "Au", "Au", "In", "In", "Au", "Au", "In", "In", "Au", "Au", "In", "Au", "In", "Au", "Au", "Si", "Si", "Si", "Ge", "Ge", "Si", "Ge", "Ge", "Ge", "Si", "Ge", "Ge", "Si", "Si", "Ge", "Si", "Si", "Si", "Si", "Si", "Ge", "Ge", "Ge", "Ge", "Si", "Si", "Si", "Si", "Ge", "Ge", "Ge", "Ge", "Si", "Si", "Si", "Si", "Ge", "Ge", "Ge", "Ge", "Si", "Si", "Si", "Si", "Ge", "Ge", "Ge", "Ge", "Si", "Si", "Si", "Si", "Ge", "Ge", "Ge", "Ge", "Si", "Si", "Si", "Si", "Ge", "Ge", "Ge", "Ge", "Si", "Si", "Si", "Si", "Ge", "Ge", "Ge", "Ge", "Si", "Si", "Si", "Si", "Ge", "Ge", "Ge", "Ge", "Ge", "Ge", "Ge", "Ge", "Si", "Si", "Si", "Si", "Si", "Si", "Si", "Ge", "Si", "Ge", "Ge", "Ge", "Ge", "Ge", "Ge", "Ge", "Si", "Si", "Si", "Si", "Au", "In", "Au", "In", "In", "Au", "Au", "Au", "In", "Au", "In", "In", "Au", "In", "Au", "Au", "Au", "Au", "Au", "Au", "Au", "Au", "Au", "Au", "Au", "In", "In", "In", "Au", "Au", "Au", "Au", "Au", "Au", "In", "In", "In", "Au", "Au", "Au", "Au", "Au", "Au"], "cartesian_positions_angstrom": [[0.742, 6.377, -16.477], [0.706, 0.785, -16.391], [6.163, 4.51, -16.303], [6.018, 10.13, -16.196], [3.462, 7.992, -16.177], [4.311, 2.596, -15.421], [1.057, 3.546, -15.995], [0.828, 9.081, -15.794], [3.432, 5.172, -15.518], [6.173, 7.487, -15.432], [3.268, 10.602, -15.399], [6.856, 2.509, -14.208], [1.946, 1.659, -13.966], [7.448, 10.918, -13.925], [7.64, 5.348, -13.93], [2.023, 6.973, -13.903], [4.856, 6.287, -13.317], [4.713, 0.698, -13.305], [2.029, 2.851, -11.886], [5.817, 2.717, -11.881], [5.752, 8.076, -11.854], [3.99, 4.314, -11.842], [4.042, 9.803, -11.822], [2.026, 8.43, -11.773], [7.742, 9.514, -11.749], [7.837, 4.144, -11.764], [1.98, 1.392, -9.919], [7.827, 11.065, -9.884], [1.998, 6.952, -9.841], [5.887, 1.396, -9.839], [7.839, 5.58, -9.83], [3.944, 11.088, -9.799], [5.855, 6.924, -9.757], [3.928, 5.515, -9.768], [1.947, 2.734, -7.893], [5.902, 2.782, -7.869], [1.962, 8.317, -7.859], [5.889, 8.339, -7.834], [0.013, 9.727, -7.865], [0.022, 4.176, -7.867], [3.92, 9.711, -7.83], [3.908, 4.124, -7.829], [0.002, -0.0, -5.884], [0.006, 5.54, -5.886], [3.922, 0.01, -5.875], [3.919, 5.537, -5.884], [5.887, 6.93, -5.883], [5.89, 1.396, -5.894], [1.963, 6.934, -5.887], [1.957, 1.39, -5.893], [1.96, 2.772, -3.921], [1.96, 8.317, -3.921], [5.881, 2.772, -3.921], [5.881, 8.317, -3.921], [0.0, 9.703, -3.921], [0.0, 4.158, -3.921], [3.921, 9.703, -3.921], [3.921, 4.158, -3.921], [3.921, 5.545, -1.96], [3.921, 0.0, -1.96], [0.0, 5.545, -1.96], [0.0, 0.0, -1.96], [1.96, 1.386, -1.96], [1.96, 6.931, -1.96], [5.881, 1.386, -1.96], [5.881, 6.931, -1.96], [5.881, 8.317, 0.0], [5.881, 2.772, 0.0], [1.96, 8.317, 0.0], [1.96, 2.772, 0.0], [3.921, 4.158, 0.0], [3.921, 9.703, 0.0], [0.0, 4.158, 0.0], [0.0, 9.703, 0.0], [0.0, 0.0, 1.96], [0.0, 5.545, 1.96], [3.921, 0.0, 1.96], [3.921, 5.545, 1.96], [5.881, 6.931, 1.96], [5.881, 1.386, 1.96], [1.96, 6.931, 1.96], [1.96, 1.386, 1.96], [1.96, 2.772, 3.921], [1.96, 8.317, 3.921], [5.881, 2.772, 3.921], [5.881, 8.317, 3.921], [0.0, 9.703, 3.921], [0.0, 4.158, 3.921], [3.921, 9.703, 3.921], [3.921, 4.158, 3.921], [3.921, 5.548, 5.878], [3.914, 0.0, 5.879], [-0.006, 5.547, 5.872], [-0.003, 0.001, 5.874], [1.959, 1.396, 5.893], [1.959, 6.93, 5.894], [5.877, 1.389, 5.892], [5.878, 6.936, 5.9], [-0.01, 9.682, 7.814], [3.91, 9.685, 7.826], [-0.01, 4.169, 7.833], [3.935, 4.186, 7.853], [1.972, 2.797, 7.86], [5.874, 2.764, 7.873], [5.866, 8.3, 7.893], [1.95, 8.296, 7.879], [0.01, 11.088, 9.746], [3.916, 11.049, 9.79], [7.814, 5.583, 9.776], [1.977, 1.364, 9.79], [3.914, 5.543, 9.846], [5.869, 1.35, 9.829], [1.954, 6.93, 9.879], [5.867, 6.98, 9.93], [7.77, 4.069, 11.589], [3.875, 4.075, 11.754], [3.908, 9.673, 11.754], [0.075, 9.76, 11.722], [5.843, 2.684, 11.838], [1.848, 2.677, 11.828], [1.964, 8.271, 11.901], [5.939, 8.381, 11.961], [0.667, 0.666, 13.145], [3.478, 0.301, 13.746], [6.315, 7.469, 14.152], [4.15, 5.723, 13.843], [0.167, 5.158, 13.932], [5.859, 1.76, 14.042], [1.892, 7.343, 14.13], [2.032, 2.711, 14.358], [7.12, 10.175, 14.913], [6.036, 4.953, 15.855], [2.948, 9.16, 15.986], [4.092, 2.984, 16.195], [5.693, 8.522, 16.706], [0.33, 7.244, 16.518], [4.79, 0.239, 16.199], [7.442, 2.541, 16.268], [1.461, 0.384, 16.167], [1.53, 4.64, 16.312], [3.676, 6.443, 16.535], [4.392, 10.001, 18.762], [7.314, 5.683, 18.662], [1.919, 2.416, 18.173], [6.988, 0.223, 17.974], [2.207, 8.011, 18.487], [4.779, 4.468, 18.531], [4.896, 7.143, 19.206], [7.181, 2.949, 19.137], [1.691, 10.793, 19.056], [7.373, 8.724, 19.115], [2.138, 5.125, 19.062], [4.56, 1.688, 18.817], [3.362, 8.578, 21.068], [6.035, 5.346, 21.292], [0.814, 1.547, 21.187], [6.223, 10.895, 20.881], [0.77, 6.896, 21.034], [3.2, 3.135, 20.932], [6.222, 8.172, 21.707], [0.605, 4.292, 22.256], [3.45, 0.332, 21.379], [0.918, 9.799, 21.861], [3.236, 5.805, 21.661], [5.95, 2.488, 21.624]]}, "structure_relaxed_in_r2scan": {"lattice_angstrom": [[7.841, 0.0, 0.0], [0.0, 11.089, 0.0], [3.916, 3.402, 39.843]], "species": ["Au", "Au", "Au", "Au", "Au", "In", "In", "Au", "Au", "In", "In", "Au", "Au", "In", "Au", "In", "Au", "Au", "Si", "Si", "Si", "Ge", "Ge", "Si", "Ge", "Ge", "Ge", "Si", "Ge", "Ge", "Si", "Si", "Ge", "Si", "Si", "Si", "Si", "Si", "Ge", "Ge", "Ge", "Ge", "Si", "Si", "Si", "Si", "Ge", "Ge", "Ge", "Ge", "Si", "Si", "Si", "Si", "Ge", "Ge", "Ge", "Ge", "Si", "Si", "Si", "Si", "Ge", "Ge", "Ge", "Ge", "Si", "Si", "Si", "Si", "Ge", "Ge", "Ge", "Ge", "Si", "Si", "Si", "Si", "Ge", "Ge", "Ge", "Ge", "Si", "Si", "Si", "Si", "Ge", "Ge", "Ge", "Ge", "Si", "Si", "Si", "Si", "Ge", "Ge", "Ge", "Ge", "Ge", "Ge", "Ge", "Ge", "Si", "Si", "Si", "Si", "Si", "Si", "Si", "Ge", "Si", "Ge", "Ge", "Ge", "Ge", "Ge", "Ge", "Ge", "Si", "Si", "Si", "Si", "Au", "In", "Au", "In", "In", "Au", "Au", "Au", "In", "Au", "In", "In", "Au", "In", "Au", "Au", "Au", "Au", "Au", "Au", "Au", "Au", "Au", "Au", "Au", "In", "In", "In", "Au", "Au", "Au", "Au", "Au", "Au", "In", "In", "In", "Au", "Au", "Au", "Au", "Au", "Au"], "cartesian_positions_angstrom": [[0.771, 6.39, -16.409], [0.704, 0.785, -16.327], [6.155, 4.491, -16.288], [6.014, 10.077, -16.187], [3.444, 7.997, -16.116], [4.306, 2.56, -15.423], [1.058, 3.548, -15.915], [0.808, 9.09, -15.819], [3.438, 5.138, -15.523], [6.138, 7.422, -15.469], [3.287, 10.628, -15.426], [6.84, 2.503, -14.175], [1.974, 1.617, -13.899], [7.417, 10.899, -13.906], [7.612, 5.383, -13.896], [2.086, 6.915, -13.846], [4.863, 6.278, -13.301], [4.717, 0.708, -13.26], [2.023, 2.856, -11.861], [5.839, 2.76, -11.87], [5.754, 8.076, -11.85], [3.98, 4.309, -11.837], [4.048, 9.793, -11.823], [2.027, 8.435, -11.768], [7.737, 9.5, -11.738], [7.863, 4.172, -11.747], [1.976, 1.389, -9.909], [7.825, 11.065, -9.878], [2.006, 6.964, -9.837], [5.887, 1.397, -9.851], [7.842, 5.603, -9.808], [3.939, 11.087, -9.805], [5.854, 6.929, -9.754], [3.929, 5.521, -9.767], [1.948, 2.736, -7.886], [5.901, 2.788, -7.878], [1.966, 8.327, -7.853], [5.89, 8.346, -7.832], [0.011, 9.73, -7.864], [0.023, 4.175, -7.866], [3.92, 9.717, -7.835], [3.905, 4.125, -7.835], [0.004, 0.002, -5.885], [0.006, 5.544, -5.887], [3.923, 0.012, -5.878], [3.919, 5.538, -5.887], [5.885, 6.932, -5.887], [5.891, 1.397, -5.901], [1.962, 6.935, -5.89], [1.956, 1.388, -5.891], [1.96, 2.772, -3.921], [1.96, 8.317, -3.921], [5.881, 2.772, -3.921], [5.881, 8.317, -3.921], [0.0, 9.703, -3.921], [0.0, 4.158, -3.921], [3.921, 9.703, -3.921], [3.921, 4.158, -3.921], [3.921, 5.545, -1.96], [3.921, 0.0, -1.96], [0.0, 5.545, -1.96], [0.0, 0.0, -1.96], [1.96, 1.386, -1.96], [1.96, 6.931, -1.96], [5.881, 1.386, -1.96], [5.881, 6.931, -1.96], [5.881, 8.317, 0.0], [5.881, 2.772, 0.0], [1.96, 8.317, 0.0], [1.96, 2.772, 0.0], [3.921, 4.158, 0.0], [3.921, 9.703, 0.0], [0.0, 4.158, 0.0], [0.0, 9.703, 0.0], [0.0, 0.0, 1.96], [0.0, 5.545, 1.96], [3.921, 0.0, 1.96], [3.921, 5.545, 1.96], [5.881, 6.931, 1.96], [5.881, 1.386, 1.96], [1.96, 6.931, 1.96], [1.96, 1.386, 1.96], [1.96, 2.772, 3.921], [1.96, 8.317, 3.921], [5.881, 2.772, 3.921], [5.881, 8.317, 3.921], [0.0, 9.703, 3.921], [0.0, 4.158, 3.921], [3.921, 9.703, 3.921], [3.921, 4.158, 3.921], [3.923, 5.545, 5.88], [3.918, -0.0, 5.883], [-0.002, 5.541, 5.879], [-0.002, -0.0, 5.878], [1.96, 1.396, 5.9], [1.96, 6.928, 5.897], [5.878, 1.39, 5.895], [5.881, 6.932, 5.901], [-0.006, 9.679, 7.818], [3.913, 9.682, 7.828], [-0.01, 4.164, 7.844], [3.933, 4.18, 7.851], [1.972, 2.794, 7.872], [5.876, 2.765, 7.877], [5.87, 8.299, 7.891], [1.955, 8.296, 7.881], [0.019, 11.077, 9.749], [3.931, 11.039, 9.791], [7.821, 5.583, 9.784], [1.99, 1.353, 9.805], [3.915, 5.546, 9.832], [5.88, 1.343, 9.828], [1.955, 6.93, 9.884], [5.866, 6.979, 9.933], [7.777, 4.055, 11.597], [3.897, 4.061, 11.723], [3.91, 9.666, 11.758], [0.076, 9.748, 11.729], [5.849, 2.67, 11.836], [1.873, 2.694, 11.824], [1.964, 8.27, 11.904], [5.942, 8.38, 11.962], [0.662, 0.657, 13.142], [3.481, 0.348, 13.696], [6.275, 7.463, 14.152], [4.166, 5.637, 13.847], [0.152, 5.156, 13.936], [5.866, 1.746, 14.03], [1.948, 7.299, 14.109], [1.998, 2.717, 14.346], [7.1, 10.187, 14.921], [6.051, 4.953, 15.879], [2.902, 9.172, 15.939], [4.095, 2.959, 16.172], [5.669, 8.529, 16.687], [0.326, 7.237, 16.472], [4.75, 0.217, 16.164], [7.424, 2.531, 16.269], [1.413, 0.37, 16.208], [1.512, 4.628, 16.302], [3.667, 6.446, 16.492], [4.365, 10.016, 18.754], [7.331, 5.732, 18.66], [1.916, 2.419, 18.192], [6.939, 0.267, 17.988], [2.209, 8.033, 18.465], [4.782, 4.477, 18.484], [4.897, 7.144, 19.193], [7.194, 2.999, 19.131], [1.661, 10.8, 19.08], [7.379, 8.742, 19.043], [2.152, 5.158, 19.03], [4.548, 1.715, 18.785], [3.385, 8.643, 21.067], [6.079, 5.316, 21.291], [0.802, 1.536, 21.189], [6.255, 10.866, 20.878], [0.792, 6.899, 21.042], [3.174, 3.189, 20.922], [6.191, 8.147, 21.65], [0.681, 4.302, 22.2], [3.502, 0.384, 21.349], [0.888, 9.769, 21.815], [3.322, 5.872, 21.616], [5.902, 2.474, 21.557]]}}], "notes_on_the_results": {"notes": ["the search could add or remove atoms at the chemical potentials given, as if from a reservoir, and the interface energy includes what that gained; had the two crystals been their only source, with pure elements left over, the same cells would give 0.54 J/m², or less if those elements reacted in turn"]}, "run_times": ["structure search with the learned potential PET-MAD (165 atoms): 685 s on 16 vCPUs (AMD EPYC).", "r²SCAN relaxation in our DFT code (165 atoms): 209 s on 16 vCPUs (AMD EPYC).", "r²SCAN single point in our DFT code (165 atoms): 657 s on 16 vCPUs (AMD EPYC)."]}